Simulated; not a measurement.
{"formula": "Al7BN8", "space_group": "Cm", "property": "vacancy", "of": {"defect": "N vacancy", "site": ["N", "4b", 0.0727, 0.2707, 0.5221], "charge": 0}, "method": {"name": "r²SCAN supercell, relaxed in a fixed cell", "program": "dft", "known_error": "In 25 pure metals the vacancy's energy was 0.3 eV from the measured one on average and up to 1.1 eV off, and five vacancies other than O's in compounds with a gap were 0.2 to 1.1 eV too low; no alloy or metallic compound was checked, and of magnetic compounds only two oxides, whose O vacancies were 0.3 and 0.9 eV too high."}, "notes": ["It is in a supercell of 96 atoms that repeats every 10.6 Å.", "In the compound the chemical potential of N is at most its element's, and wherever it is lower, the vacancy costs less by as much.", "Only the neutral defect was calculated, though in a crystal with a gap a charged one may cost less.", "An element's sites are numbered in the order in which the structure lists them.", "The remaining notes are on the crystal's structure and ground state.", "The gap in r²SCAN is typically 20 to 30% too narrow, by our tests."], "values": {"formation_energy_with_its_atom_put_in_its_element_eV": 5.07, "the_same_with_no_atom_moved_eV": 5.89, "element_as": "N₂ molecules", "change_of_net_moment_muB": 1.0}, "structure": {"cell": {"a": 9.765, "b": 6.091, "c": 7.182, "beta": 132.7}, "sites": [["Al", "2a", 0, 0, 0], ["Al", "2a", 0.0951, 0, 0.6771], ["Al", "2a", 0.5158, 0, 0.004], ["Al", "4b", 0.2637, 0.2519, 0.5113], ["Al", "4b", 0.3422, 0.2446, 0.1726], ["B", "2a", 0.5887, 0, 0.6741], ["N", "2a", 0.3235, 0, 0.0039], ["N", "2a", 0.4203, 0, 0.6709], ["N", "2a", 0.7938, 0, 0.9766], ["N", "2a", 0.9055, 0, 0.6749], ["N", "4b", 0.0727, 0.2707, 0.5221], ["N", "4b", 0.1504, 0.2458, 0.1743]], "relaxed_in": "r²SCAN", "starting_structure": "an ordered model of a disordered alloy, made by putting other elements into a structure from the Materials Project or the Crystallography Open Database and relaxing it with the learned potential PET-OMat"}, "ground_state": {"method": "r²SCAN", "program": "dft", "energy_above_hull_meV_per_atom": 136, "magnetic_order": "none"}, "notes_on_the_results": {"notes": ["Of the sites that DFT relaxed, the cheapest is N5.", "Relaxing moves the nearest atoms: 1 B by 0.29 Å outwards; 3 Al by 0.02 Å inwards on average.", "The crystal's gap in r²SCAN is 4.34 eV, and the vacancy leaves 2.0 electrons in it, about 0.4 eV above the valence band, and 1.0 electrons in it, about 3.1 eV above the valence band.", "A learned potential (PET-OMat) gave DFT its first guesses, and found no other low minimum by pushing the atoms around this vacancy. Also relaxed: N3, 0.06 eV higher (its largest move is B's 0.31 Å and its highest filled level lies about 3.1 eV above the valence band); N2, 0.43 eV higher (its largest move is B's 0.28 Å and its highest filled level lies about 3.1 eV above the valence band); N6, 0.88 eV higher (its largest move is Al's 0.13 Å and its highest filled level lies about 2.8 eV above the valence band); N1, 0.92 eV higher; N4, 1.12 eV higher."]}, "run_times": {"this_property": ["The learned potential PET-OMat, relaxations of a supercell with a vacancy (95 atoms, 6 defect positions): 93 s on 16 vCPUs (AMD EPYC).", "r²SCAN relaxation in a fixed cell, 15 runs (8 k-points): from 25 s (95 atoms, 6 steps) to 1.8 min (95 atoms, spin-polarised, 11 steps) on 16 vCPUs (AMD EPYC), summing to 12 min.", "r²SCAN single point, 22 runs (95 atoms, spin-polarised): from 22 s (8 k-points) to 79 s (3×3×3 k-mesh) on 16 vCPUs (AMD EPYC), summing to 14 min.", "r²SCAN single point, 2 runs (16 atoms): 10 s (48 k-points) and 18 s (162 k-points) on 4 vCPUs (AMD EPYC).", "Together these used 7.3 vCPU-hours.", "Its runs, timed or not, include those on the perfect crystal, but not any shared ones behind its element's energy."]}}